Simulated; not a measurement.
{"formula": "TlCr(SO4)2", "space_group": "C2/m", "property": "band gap", "method": {"name": "HSE06, without phonons or spin–orbit coupling, but for the values that name the coupling", "program": "dft", "known_error": "In our tests on 44 magnetic insulators of 3d metals, HSE06 missed the measured gap, mostly an edge of absorption, by 0.7 eV on average, and was usually too wide."}, "notes": ["Whether the gap is direct is judged in the zone of the magnetic cell, which is twice as large as the crystal's primitive cell and folds its bands.", "Excitations within a partly filled d shell can absorb light far below this gap.", "That is with the moments along c, and is only an estimate, since a magnet's band edges may be other states in the two methods.", "The remaining notes are on the crystal's structure and ground state.", "r²SCAN+U can choose the wrong magnetic order, or give one to a crystal that really has none."], "structure": {"cell": {"a": 8.093, "b": 5.157, "c": 8.197, "beta": 96.19}, "sites": [["Tl", "2a", 0, 0, 0], ["Cr", "2c", 0, 0, 0.5], ["S", "4i", 0.3756, 0, 0.6892], ["O", "4i", 0.2417, 0, 0.552], ["O", "4i", 0.3189, 0, 0.8509], ["O", "8j", 0.0181, 0.2661, 0.3278]], "relaxed_in": "r²SCAN+U (U = 1 eV on Cr)", "starting_structure": "a calculated one from the Alexandria database"}, "values": {"band_gap_eV": 4.89, "gap_type": "indirect", "least_direct_gap_eV": 4.95, "band_gap_with_spin_orbit_eV": 4.88, "sizes_of_the_largest_moments_within_atomic_spheres_μB": {"Cr": 2.45}}, "ground_state": {"method": "r²SCAN+U", "program": "dft", "energy_above_hull_meV_per_atom": 0, "band_gap_eV": 3.35, "band_gap_with_spin_orbit_eV": 3.34, "magnetic_order": "antiferromagnetic"}, "notes_on_the_results": {"notes": ["The gap with spin–orbit coupling is HSE06's, less the 0.01 eV that the coupling takes from the gap in r²SCAN+U on this structure."]}, "run_times": {"this_property": ["HSE06 single point with band energies (24 atoms, 16 k-points, bands at 7 k-points, spin-polarised): 51 s on 16 vCPUs (Intel Xeon)."]}}